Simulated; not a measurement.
{"formula": "Ti3GaC", "space_group": "P2/m", "property": "Bader charges", "method": {"name": "r²SCAN, with Bader's analysis of the density", "program": "our DFT code", "known_error": "In our tests on over 100 crystals, our DFT code's and VASP's mean charges of an element differed by 0.01 e in the median, and by about 0.3 e at most, in perchlorates, where our DFT code's match a calculation with all the electrons."}, "notes": ["Sites are numbered by element in the order of the structure's list, and are given only where an element's atoms differ by 0.05 e or more.", "A Bader charge is not an oxidation state: in a salt it's usually smaller, and in an alloy it also counts how the atoms share the space.", "Our own script averages the atoms' charges, and gives any maximum of the density on a bond between two like atoms of a non-metal or metalloid to those atoms.", "Electrons between the atoms, as in an electride, count as an atom's unless the density has a maximum there."], "caution": "The crystal's structure or ground state is in some doubt; see the notes after the results.", "values": {"mean_charges_e": {"Ti": 1.19, "Ga": -1.32, "C": -2.23}, "charges_of_unlike_sites_e": {"Ti1": 1.0, "Ti2": 1.28}, "mean_basin_volumes_Å3": {"Ti": 11.7, "Ga": 23.8, "C": 13.2}}, "structure": {"cell": {"a": 3.057, "b": 4.124, "c": 5.754, "beta": 96.4}, "sites": [["Ti", "1a", 0, 0, 0], ["Ti", "2n", 0.448, 0.5, 0.7512], ["Ga", "1c", 0, 0, 0.5], ["C", "1b", 0, 0.5, 0]], "relaxed_in": "r²SCAN", "starting_structure": "a calculated one from the Alexandria database"}, "ground_state": {"method": "r²SCAN", "program": "our DFT code", "energy_above_hull_meV_per_atom": 112, "magnetic_order": "none"}, "notes_on_the_results": {"notes": ["The remaining notes are on the crystal's structure and ground state.", "The crystal lies 112 meV per atom above another structure of this formula, one from OQMD in space group Cmcm."]}, "run_times": {"this_property": ["Our DFT code, r²SCAN single point with Bader charges (5 atoms, 1,200 k-points): 30 s on 4 vCPUs (Intel Xeon)."]}}